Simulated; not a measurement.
{"formula": "Cs2CaThTe4", "space_group": "P2/m", "property": "lattice thermal conductivity", "of": {"temperature_K": 300}, "method": {"name": "the phonons' Boltzmann equation with three-phonon, four-phonon and isotope scattering, and wave-like tunnelling between branches, on forces from r²SCAN+rVV10", "program": "The DFT code, phono3py 4.13 and FourPhonon 1.3, with our own scripts for the force constants", "known_error": "In our test of r²SCAN near 300 K on 44 crystals that are bonded in three dimensions, it lay typically 13% above single crystals' measured values and 50% above polycrystals', and one in ten was off by a factor of 2."}, "notes": ["The crystal is taken as perfectly ordered, and any mixing of its elements on one kind of site, as in a solid solution, would usually lower the conductivity, and greatly if their masses differ widely.", "The conductivity is a mean over directions, for the perfect lattice as it is at 0 K, whether or not that survives to this temperature.", "The force constants were fitted to the forces in 178 randomly displaced supercells, with Born charges found by perturbation theory with r²SCAN.", "The strongest bonds set the cubic forces' share, which says little of a loosely held atom.", "The carriers' medians are weighted by the heat that each mode carries, and that of the free path needn't be the product of the other two. These medians follow whichever modes still carry the heat, so more scattering can raise them.", "Branches are counted from the lowest at each wavevector.", "The phonons' mesh has 1,377 wavevectors, and a listed mode's share of the heat is that of all its equivalent wavevectors together. The modes nearest Γ also stand for the longer waves that the mesh misses, so their shares, and those of the lowest frequencies, depend on the mesh.", "Tunnelling between branches is in the conductivity, and is left out of the shares of the heat and of the medians.", "An element's sites are numbered in the order in which the structure lists them.", "Wavevectors q are in the reciprocal axes of the conventional cell.", "The vibrations are calculated without spin–orbit coupling, which can shift them with such heavy atoms.", "The remaining notes are on the crystal's structure and ground state.", "The gap in r²SCAN+rVV10 is typically 20 to 30% too narrow, by our tests.", "With spin–orbit coupling a gap in r²SCAN+rVV10 is usually too narrow, so it needn't be nearer the real one than the gap without."], "values": {"conductivity_W_per_m_K": 1.5, "conductivity_by_axis_W_per_m_K": {"a": 1.4, "b": 1.7, "c": 1.4}, "principal_conductivities_W_per_m_K": [1.3, 1.4, 1.7], "isotopically_pure_conductivity_W_per_m_K": 1.5, "conductivity_in_100_nm_grains_W_per_m_K": 1.1, "conductivity_by_axis_within_one_100_nm_grain_W_per_m_K": {"a": 0.98, "b": 1.3, "c": 1.1}, "frequency_below_which_heat_is_carried_in_100_nm_grains_cm-1": {"50%": 37, "90%": 77}, "percent_of_heat_by_the_lowest_three_branches_in_100_nm_grains": 63, "lattice_thermal_diffusivity_mm2_per_s": 1.5, "isochoric_heat_capacity_MJ_per_m3_K": 0.99, "heat_carriers": {"median_free_path_nm": 18, "median_speed_km_per_s": 1.4, "median_lifetime_ps": 12, "percent_of_heat_capacity_that_carries_half_the_heat": 3.0}, "frequency_below_which_heat_is_carried_cm-1": {"50%": 32, "90%": 71}, "percent_of_heat_by_frequency_cm-1": {"0 to 20": 28, "20 to 40": 39, "40 to 60": 17, "60 to 80": 8, "80 to 100": 2, "100 to 120": 2, "over 120": 4}, "percent_of_heat_by_branch": {"1": 28, "2": 22, "3": 21, "4": 5, "5": 4, "6": 2, "7 to 24": 18}, "modes_that_carry_the_most_heat": [{"branch": 3, "at": "q = (1/9, 0, 0)", "equivalent_wavevectors": 2, "frequency_cm-1": 13, "speed_km_per_s": 2.7, "lifetime_ps": 100, "percent_of_heat": 2.0}, {"branch": 1, "at": "q = (0, 1/17, 1/9)", "equivalent_wavevectors": 4, "frequency_cm-1": 9, "speed_km_per_s": 1.7, "lifetime_ps": 160, "percent_of_heat": 1.8}, {"branch": 3, "at": "q = (0, 0, 1/9)", "equivalent_wavevectors": 2, "frequency_cm-1": 13, "speed_km_per_s": 3.0, "lifetime_ps": 73, "percent_of_heat": 1.5}, {"branch": 3, "at": "q = (0, 1/17, 0)", "equivalent_wavevectors": 2, "frequency_cm-1": 13, "speed_km_per_s": 3.0, "lifetime_ps": 68, "percent_of_heat": 1.4}, {"branch": 1, "at": "q = (1/9, 0, −1/9)", "equivalent_wavevectors": 2, "frequency_cm-1": 7, "speed_km_per_s": 1.4, "lifetime_ps": 280, "percent_of_heat": 1.3}, {"branch": 1, "at": "q = (0, 1/17, 0)", "equivalent_wavevectors": 2, "frequency_cm-1": 6, "speed_km_per_s": 1.3, "lifetime_ps": 260, "percent_of_heat": 1.1}, {"branch": 1, "at": "q = (1/9, 1/17, 0)", "equivalent_wavevectors": 4, "frequency_cm-1": 9, "speed_km_per_s": 1.3, "lifetime_ps": 140, "percent_of_heat": 1.1}, {"branch": 2, "at": "q = (1/9, 0, −1/9)", "equivalent_wavevectors": 2, "frequency_cm-1": 8, "speed_km_per_s": 1.4, "lifetime_ps": 200, "percent_of_heat": 1.1}], "heat_capacity_weighted_anharmonic_linewidth_percent_of_frequency": 1.9, "cubic_forces_at_classical_thermal_displacements_percent_of_harmonic": 22, "four_phonon_percent_of_heat_carrying_phonons_scattering": 9, "tunnelling_percent_of_conductivity": 5}, "structure": {"cell": {"a": 7.972, "b": 4.658, "c": 9.248, "beta": 106.9}, "sites": [["Cs", "1a", 0, 0, 0], ["Cs", "1e", 0.5, 0.5, 0], ["Ca", "1f", 0, 0.5, 0.5], ["Th", "1g", 0.5, 0, 0.5], ["Te", "2m", 0.2395, 0, 0.6937], ["Te", "2n", 0.2735, 0.5, 0.3042]], "relaxed_in": "r²SCAN+rVV10", "starting_structure": "a calculated one from the Alexandria database"}, "ground_state": {"method": "r²SCAN+rVV10", "program": "dft", "energy_above_hull_meV_per_atom": 0, "magnetic_order": "none"}, "notes_on_the_results": {"notes": ["The direction of the lowest principal value lies 23° from the normal to b and c.", "The conductivity would be 11% higher without four-phonon scattering, and 1% lower in the relaxation-time approximation.", "Our own correction for the longest sound waves, which phono3py's mesh samples poorly, gives 7% of the conductivity.", "The grains' walls are taken to scatter every phonon. The conductivity in grains includes 0.08 W/(m K) of tunnelling, which was calculated again with the walls' scattering added to the modes' widths. The values by axis within one grain include tunnelling.", "Tunnelling isn't calculated again for the mean values without four-phonon scattering and with one isotope of each element, but is held at 0.08 W/(m K).", "By the fitted force constants, the lowest optical mode at Γ is 38 cm⁻¹, moving the atoms mostly along b, with 62% of its kinetic energy on Cs (36% on Cs2 and 26% on Cs1) and 29% on Te (20% on Te1); and the lowest mode of the waves that double the cell, at q = (1/2, 0, 1/2), is 25 cm⁻¹, moving the atoms mostly along b, with 36% of its kinetic energy on Te (34% on Te2), 33% on Th and 31% on Cs (31% on Cs1). Under 40 cm⁻¹ the fit can be off by tens of cm⁻¹, and can hide a weak instability. A mode can be low because its atoms are heavy, so these shares needn't show which atom is held most loosely.", "A separate calculation of its harmonic spectrum, by frozen waves, found no imaginary mode at its own wavevectors."]}, "run_times": {"this_property": ["Drawing of randomly displaced supercells: 1 s on 4 vCPUs (Intel Xeon).", "r²SCAN+rVV10 single point, 146 runs: from 5 s (24 atoms, 8 k-points) to 55 s (40 atoms, 2×2×2 k-mesh) on 16 vCPUs, summing to 49 min.", "r²SCAN+rVV10 single point, 36 runs (32 atoms, 4 k-points): 40 to 57 s each on 4 vCPUs (Intel Xeon), summing to 30 min.", "r²SCAN DFPT permittivity and Born charges with their ground state (8 atoms, 50 k-points, further k-points of its own for the field's response): 30 s on 16 vCPUs (AMD EPYC).", "phono3py and FourPhonon, phonon Boltzmann transport with three-phonon scattering and randomly sampled four-phonon processes, after a fit of force constants to given forces (8 atoms, 1,377 three-phonon q-points): 5.3 min on 16 vCPUs (Intel Xeon).", "Together these used 17 vCPU-hours."]}}